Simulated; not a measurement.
{"formula": "Tl5In2GaSe8", "space_group": "P-42m", "property": "orbital make-up of the electronic states", "method": {"name": "r²SCAN+rVV10, with Löwdin's projections of the states", "program": "our DFT code", "known_error": "In our tests on 61 crystals, our DFT code and VASP agreed within 0.05 eV on a centre and 1 point on a share nine times in ten, but another choice of orbitals often changes a share by 10 to 60% of itself, and typically moves a centre by 0.1 eV, or by 0.3 for an early metal's d and 0.7 for a metal's p."}, "notes": ["Our DFT code projects the states on free atoms' orbitals, made orthogonal by Löwdin's method, and our own script averages over energy, so counts and shares are approximate.", "A shell's centre is the mean energy of the middle 80% of its filled states, over all its element's atoms, and its marks are the means around their 10% and 90% points. Its count includes its share of the bonds, so a formally empty shell has one too.", "Energies are from the valence-band top, and states are counted down to −17 eV. A shell may have gaps between its marks, so its centre is a mean and needn't be a level. Weight in a distant band can pull a mark far out, and the centre too.", "The shares of the highest filled and the lowest empty state are means over any states that are degenerate with them. Those within 0.3 eV can differ, since a flatter band nearby can outweigh that state.", "The rest of the states lies in shells that aren't named, such as most elements' outer s, or in no orbital, as between the atoms.", "These states are calculated without spin–orbit coupling, which would split In 5p, Se 4p and Tl 6p.", "The remaining notes are on the crystal's structure and ground state.", "Without spin–orbit coupling, a narrow gap in r²SCAN+rVV10 of a compound of Sb, Te, Hg or Tl can be too wide as well as too narrow."], "structure": {"cell": {"a": 8.051, "c": 6.788}, "sites": [["Tl", "1a", 0, 0, 0], ["Tl", "2e", 0.5, 0, 0], ["Tl", "2f", 0.5, 0, 0.5], ["In", "1c", 0, 0, 0.5], ["In", "1d", 0.5, 0.5, 0], ["Ga", "1b", 0.5, 0.5, 0.5], ["Se", "4n", 0.1783, 0.1783, 0.2566], ["Se", "4n", 0.3346, 0.3346, 0.7322]], "relaxed_in": "r²SCAN+rVV10", "starting_structure": "a calculated one, made by putting other elements into a structure from the Materials Project or the Crystallography Open Database and relaxing it with the learned potential PET-OMat"}, "values": {"filled_shells": {"Tl 6s": {"electrons_per_atom": 1.7, "centre_eV": -5.0, "lower_mark_eV": -6.8, "upper_mark_eV": -1.4}, "Tl 6p": {"electrons_per_atom": 1.1, "centre_eV": null, "lower_mark_eV": null, "upper_mark_eV": -1.6}, "In 5s": {"electrons_per_atom": 1.0, "centre_eV": -6.1, "lower_mark_eV": -12.5, "upper_mark_eV": -3.9}, "In 5p": {"electrons_per_atom": 1.6, "centre_eV": null, "lower_mark_eV": null, "upper_mark_eV": -1.8}, "Ga 4s": {"electrons_per_atom": 1.0, "centre_eV": -7.03, "lower_mark_eV": -13.5, "upper_mark_eV": -4.8}, "Ga 4p": {"electrons_per_atom": 1.7, "centre_eV": null, "lower_mark_eV": null, "upper_mark_eV": -2.1}, "Se 4p": {"electrons_per_atom": 4.5, "centre_eV": -2.44, "lower_mark_eV": -5.6, "upper_mark_eV": -1.1}}, "shares_within_0.3_eV_of_the_valence_band_top_percent": {"Se 4p": 70, "Tl 6s": 27, "Tl 6p": 1, "the rest": 2}, "shares_within_0.3_eV_of_the_conduction_band_bottom_percent": {"Se 4p": 37, "Tl 6s": 24, "Tl 6p": 20, "In 5s": 10, "In 5p": 1, "Ga 4p": 1, "the rest": 7}, "shares_of_the_highest_filled_state_percent": {"Se 4p": 71, "Tl 6s": 28, "the rest": 1}, "shares_of_the_lowest_empty_state_percent": {"Se 4p": 35, "Tl 6s": 25, "Tl 6p": 18, "In 5s": 13, "Ga 4s": 1, "the rest": 7}}, "ground_state": {"method": "r²SCAN+rVV10", "program": "our DFT code", "energy_above_hull_meV_per_atom": 7, "magnetic_order": "none"}, "notes_on_the_results": {"notes": ["Part of Tl 6p lies far down, among the s bands, which pull its lower mark down to −13.1 eV, and can pull its centre too, which comes out at −4.78 eV, so neither is given as a value.", "Part of In 5p lies far down, among the s bands, which pull its lower mark down to −13.2 eV, and can pull its centre too, which comes out at −5.72 eV, so neither is given as a value.", "Part of Ga 4p lies far down, among the s bands, which pull its lower mark down to −12.9 eV, and can pull its centre too, which comes out at −5.87 eV, so neither is given as a value."]}, "run_times": {"this_property": ["Our DFT code, r²SCAN+rVV10 single point with density of states (16 atoms, 80 k-points, 392-point k-mesh for the density of states): 27 s on 16 vCPUs (AMD EPYC)."]}}